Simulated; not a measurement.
{"formula": "CaSn2S5", "space_group": "Pmmn", "property": "lattice thermal conductivity", "of": {"temperature_K": 300}, "method": {"name": "the phonons' Boltzmann equation by relaxation times, with three-phonon and isotope scattering, and wave-like tunnelling between branches, on forces from r²SCAN+rVV10", "program": "The DFT code and phono3py 4.13, with our own scripts for the force constants", "known_error": "In our tests near 300 K, some in PBEsol, crystals that were too anharmonic for this method or had imaginary modes came out at 0.3 to 4 times the measured value."}, "notes": ["The crystal is taken as perfectly ordered, and any mixing of its elements on one kind of site, as in a solid solution, would usually lower the conductivity, and greatly if their masses differ widely.", "An element's sites are numbered in the order in which the structure lists them.", "Wavevectors q are in the reciprocal axes of the conventional cell.", "The values leave out spin–orbit coupling.", "The remaining notes are on the crystal's structure and ground state.", "The gap in r²SCAN+rVV10 is typically 20 to 30% too narrow, by our tests."], "caution": "Some of these results are doubtful; see the notes after them.", "values": {"conductivity_W_per_m_K": null}, "structure": {"origin_choice": 2, "cell": {"a": 3.815, "b": 17.381, "c": 6.462}, "sites": [["Ca", "2a", 0.25, 0.25, 0.0327], ["Sn", "4e", 0.25, 0.6245, 0.4892], ["S", "2b", 0.25, 0.75, 0.303], ["S", "4e", 0.25, 0.066, 0.6835], ["S", "4e", 0.25, 0.6396, 0.8456]], "relaxed_in": "r²SCAN+rVV10", "starting_structure": "a calculated one from the Alexandria database"}, "ground_state": {"method": "r²SCAN+rVV10", "program": "dft", "energy_above_hull_meV_per_atom": 125, "magnetic_order": "none"}, "notes_on_the_results": {"notes": ["The conductivity isn't settled, since the fitted force constants give imaginary phonons, among them one of 5i cm⁻¹ at q = (0, 1/3, 0) (in the Brillouin zone of Pmmn), moving the atoms mostly along c, with 52% of its kinetic energy on Sn and 38% on S (16% on S3 and 15% on S2), which may be the fit's error or a real instability.", "With the imaginary modes simply left out, phono3py gives 2.8 W/(m K) at 300 K, as a mean over directions, with principal values from 0.75 to 6.0. That is by relaxation times and tunnelling, and without four-phonon scattering. It may be far off, and counts as no value. In our test in DFT, five real crystals with modes of up to 110i cm⁻¹ came out at 0.3 to 1.9 times their measured conductivities.", "Its harmonic spectrum, by frozen waves, leaves it unsettled whether any mode is imaginary. The lowest came out at 1i cm⁻¹ at q = (0, 0, 1/5).", "The remaining notes are on the crystal's structure and ground state.", "Another structure of this formula, one from the Materials Project in space group Pbam, lies 48 meV per atom below the crystal."]}, "run_times": {"this_property": ["Drawing of randomly displaced supercells: 2 s on 4 vCPUs (Intel Xeon).", "r²SCAN+rVV10 single point, 90 runs: from 6 s (48 atoms, 5 k-points) to 48 s (80 atoms, 16 k-points) on 16 vCPUs, summing to 22 min.", "r²SCAN DFPT permittivity and Born charges with their ground state (16 atoms, 36 k-points, 180-point k-mesh for the density and further k-points of its own for the field's response): 2.1 min on 16 vCPUs (Intel Xeon).", "phono3py, harmonic phonons, after a fit of force constants to given forces (16 atoms, 459 q-points): 52 s on 16 vCPUs (AMD EPYC).", "phono3py, phonon Boltzmann transport by relaxation times with three-phonon scattering, after a fit of force constants to given forces (16 atoms, 459 q-points): 2.1 min on 16 vCPUs (Intel Xeon).", "Together these used 7.3 vCPU-hours."]}}